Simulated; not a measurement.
{"material": "amorphous Al₀.₅Dy₀.₅O₁.₀₉N₀.₂₇ on 4H-SiC", "family": "amorphous insulators on GaN and silicon carbide", "design": {"channel": "4H-SiC", "host": "Al", "guest": "Dy", "share": 0.5, "nitrogen": 0.2}, "what": "one cell of amorphous Al₀.₅Dy₀.₅O₁.₀₉N₀.₂₇", "formula": "Al23Dy23N12O51", "method": "Quenched from the melt with the learned potential PET-MAD, which also gave the vibrations, and relaxed with its cell in r²SCAN (our DFT code). The gap with vibrations is from one snapshot, so its difference from the gap at rest is noisy. A gap is at Γ. It passes over one filled level for every 20 anions, and up to as many empty ones that are spread over fewer than ten atoms. The optical permittivity is from r²SCAN in VASP.", "check_against_measurements": {"summary": "Barriers for holes were compared with 18 photoemission values from three groups, mostly of simple oxides on GaN. A change of insulator within one group's values was 0.63 eV off, against 1.03 eV for predicting no change, but among the metal oxides alone it was hardly better than predicting no change. Barriers for electrons failed the same check (1.6 eV off, no better than no change), and oxynitrides, the interface's own dipole and the other properties are unchecked.", "properties": {"barrier for holes": {"bar": "missed, with an error in a change of 0.63 eV, where 0.5 was allowed and predicting no change gives 1.03", "least_change_taken_as_resolved": "0.65 eV"}}, "failed": {"barrier for electrons": "an error in a change of 1.63 eV, against a bar of 0.50 and 1.60 for predicting no change"}}, "known_limit": "Against 12 measured cases on GaN and SiC, ten of this method's conduction edges were within about 0.8 eV, as often high as low. MgO's was about 3 eV too low, and that of an oxide of Al and Ti 1.5 eV too high. So a change in the barrier for electrons between insulators was no better than predicting none. Where our DFT code holds a lanthanide's 4f shell in the core, it uses pslibrary's PAW files with an added f projector. That projector was set by agreement with VASP, so a repeat in VASP isn't wholly independent.", "caveats": ["The learned potential treated Dy as Y. DFT has Dy with its 4f shell in the core, so the edges leave out any 4f levels.", "By our own rule, a cell is partly crystallised if its cations' strongest Bragg peak is over half a perfect crystal's. Glassy ones have 0.15 to 0.4 of it, and some lie between.", "The hybrid's gaps of these glasses can miss those of real films by about 2 eV either way. Silica's is 9.9 eV against a measured 8.9 (Afanas'ev and Stesmans, 2000), and MgO's barriers on GaN are 2.3 eV for holes and 0.1 for electrons, against a measured 1.2 and 2.8 (Supardan and colleagues, 2019)."], "quench_ps": 14.4, "partly_crystallised": false, "density_g_cm3": 6.009, "optical_permittivity_zz": 3.628, "gap_ev": {"r2scan": 3.326, "hse06": 4.177, "dielectric_dependent_pbe0": 5.113, "dielectric_dependent_pbe0_with_vibrations": 5.014}, "cations": {"Al": {"anions_around": 4.087, "median_bond_angstrom": 1.806}, "Dy": {"anions_around": 6.174, "median_bond_angstrom": 2.314}}, "largest_force_left_ev_angstrom": 0.037, "structure_from_learned_potential": {"lattice_angstrom": [[11.4, 0.0, 0.0], [0.0, 11.4, 0.0], [0.0, 0.0, 11.4]], "sites_fractional": [["Al", 0.9893, 0.0064, 0.744], ["Dy", 0.0632, 0.7834, 0.6225], ["Al", 0.5138, 0.4421, 0.3618], ["O", 0.972, 0.7207, 0.9708], ["O", 0.0728, 0.7062, 0.45], ["O", 0.9621, 0.0012, 0.1313], ["Dy", 0.2394, 0.8718, 0.4095], ["O", 0.8778, 0.5162, 0.1963], ["O", 0.92, 0.7422, 0.2039], ["Al", 0.4285, 0.0194, 0.2991], ["O", 0.8842, 0.5258, 0.9663], ["O", 0.4071, 0.8113, 0.7778], ["Dy", 0.3463, 0.2045, 0.4524], ["O", 0.5315, 0.0556, 0.9306], ["Al", 0.9923, 0.0268, 0.5255], ["Al", 0.6841, 0.8215, 0.0475], ["O", 0.0054, 0.6409, 0.7301], ["O", 0.8079, 0.2651, 0.4035], ["Al", 0.8674, 0.7802, 0.8641], ["Al", 0.2382, 0.0832, 0.6745], ["Dy", 0.5701, 0.4002, 0.716], ["O", 0.6023, 0.766, 0.6073], ["O", 0.8718, 0.4915, 0.5045], ["O", 0.7649, 0.6981, 0.7806], ["O", 0.2802, 0.0493, 0.3347], ["O", 0.7039, 0.2911, 0.6018], ["O", 0.0138, 0.0647, 0.8801], ["Al", 0.5903, 0.105, 0.7952], ["O", 0.9914, 0.4023, 0.7526], ["Dy", 0.8811, 0.9311, 0.2996], ["O", 0.2324, 0.2256, 0.6125], ["O", 0.2026, 0.9404, 0.0125], ["N", 0.1028, 0.5161, 0.2959], ["O", 0.4469, 0.8934, 0.395], ["Dy", 0.5696, 0.6939, 0.8092], ["Dy", 0.5349, 0.1524, 0.1057], ["Dy", 0.912, 0.6241, 0.3669], ["O", 0.3923, 0.2612, 0.0197], ["O", 0.8948, 0.0841, 0.6408], ["O", 0.4554, 0.3734, 0.495], ["O", 0.4413, 0.9912, 0.1481], ["Dy", 0.3999, 0.9245, 0.96], ["O", 0.6696, 0.5196, 0.5943], ["Al", 0.959, 0.2422, 0.3794], ["Dy", 0.063, 0.8414, 0.1023], ["N", 0.5028, 0.5274, 0.8975], ["O", 0.2343, 0.2853, 0.3065], ["O", 0.1425, 0.1828, 0.0515], ["N", 0.1087, 0.9892, 0.6358], ["Dy", 0.4558, 0.898, 0.6037], ["Al", 0.0161, 0.4461, 0.1913], ["O", 0.6823, 0.4042, 0.0636], ["Dy", 0.6597, 0.1412, 0.4671], ["Al", 0.154, 0.3939, 0.3866], ["Al", 0.7486, 0.3967, 0.4886], ["N", 0.4274, 0.4745, 0.2249], ["O", 0.2632, 0.7744, 0.5948], ["Al", 0.869, 0.6357, 0.0857], ["Dy", 0.7605, 0.8882, 0.6055], ["O", 0.7898, 0.8827, 0.9508], ["Al", 0.387, 0.5165, 0.5329], ["N", 0.2781, 0.0988, 0.8328], ["O", 0.6019, 0.0207, 0.6578], ["Dy", 0.5635, 0.554, 0.0794], ["Dy", 0.7741, 0.3242, 0.211], ["N", 0.9881, 0.0874, 0.3821], ["N", 0.412, 0.5656, 0.6819], ["O", 0.5103, 0.7076, 0.1991], ["Dy", 0.6105, 0.8168, 0.3175], ["Al", 0.7936, 0.4011, 0.9561], ["O", 0.6643, 0.4209, 0.3555], ["O", 0.7222, 0.6722, 0.065], ["Al", 0.3611, 0.2365, 0.8643], ["O", 0.1091, 0.8967, 0.2763], ["O", 0.9282, 0.8811, 0.5043], ["O", 0.2864, 0.3741, 0.8215], ["Al", 0.4144, 0.6295, 0.2881], ["Al", 0.6208, 0.6407, 0.5129], ["Dy", 0.8475, 0.5384, 0.6955], ["Al", 0.3604, 0.511, 0.8296], ["Al", 0.1605, 0.0726, 0.9393], ["Al", 0.1799, 0.6107, 0.3961], ["O", 0.7365, 0.1254, 0.8343], ["O", 0.9207, 0.8691, 0.7479], ["N", 0.5109, 0.1517, 0.34], ["Dy", 0.287, 0.3653, 0.1379], ["Al", 0.3185, 0.6966, 0.7161], ["O", 0.2413, 0.62, 0.834], ["N", 0.9811, 0.2888, 0.2189], ["Dy", 0.1197, 0.0937, 0.2351], ["N", 0.2328, 0.4914, 0.4954], ["N", 0.4892, 0.5978, 0.4301], ["O", 0.734, 0.7038, 0.4219], ["O", 0.3436, 0.0383, 0.5679], ["Al", 0.0189, 0.2766, 0.0534], ["Dy", 0.8525, 0.2479, 0.7551], ["O", 0.0983, 0.4221, 0.0558], ["O", 0.718, 0.9638, 0.4303], ["O", 0.0522, 0.3202, 0.476], ["Dy", 0.1503, 0.3827, 0.6461], ["O", 0.5528, 0.8015, 0.9678], ["O", 0.2822, 0.7005, 0.3237], ["Dy", 0.0596, 0.5452, 0.8877], ["Dy", 0.8276, 0.075, 0.0044], ["O", 0.7105, 0.8959, 0.1811], ["O", 0.4968, 0.2324, 0.7782], ["O", 0.743, 0.4071, 0.8078], ["O", 0.7194, 0.1571, 0.1407], ["N", 0.8878, 0.27, 0.9665]]}, "structure_after_r2scan": {"lattice_angstrom": [[11.552, -0.168, -0.048], [-0.168, 11.535, -0.107], [-0.048, -0.107, 11.082]], "sites_fractional": [["Al", 0.9908, 0.0101, 0.7456], ["Dy", 0.0615, 0.788, 0.6245], ["Al", 0.5134, 0.4421, 0.3606], ["O", 0.968, 0.7214, 0.9711], ["O", 0.0741, 0.7054, 0.4505], ["O", 0.9615, 0.0029, 0.1305], ["Dy", 0.2399, 0.8711, 0.4099], ["O", 0.8815, 0.5184, 0.1931], ["O", 0.9161, 0.7454, 0.2051], ["Al", 0.429, 0.0167, 0.301], ["O", 0.8788, 0.5285, 0.9583], ["O", 0.4062, 0.8105, 0.7801], ["Dy", 0.3492, 0.2046, 0.452], ["O", 0.5311, 0.0562, 0.9287], ["Al", 0.9914, 0.0256, 0.5239], ["Al", 0.6855, 0.8189, 0.0463], ["O", 0.9974, 0.65, 0.7347], ["O", 0.8087, 0.2658, 0.4039], ["Al", 0.8679, 0.7799, 0.8609], ["Al", 0.238, 0.0826, 0.6721], ["Dy", 0.5681, 0.4, 0.7161], ["O", 0.5984, 0.7694, 0.6039], ["O", 0.867, 0.4925, 0.5033], ["O", 0.7624, 0.7021, 0.7719], ["O", 0.2829, 0.0479, 0.331], ["O", 0.701, 0.2916, 0.6001], ["O", 0.0177, 0.0693, 0.8852], ["Al", 0.5916, 0.1073, 0.7935], ["O", 0.9938, 0.4082, 0.7534], ["Dy", 0.8765, 0.9275, 0.299], ["O", 0.2323, 0.223, 0.61], ["O", 0.2026, 0.9474, 0.0175], ["N", 0.1042, 0.5146, 0.2997], ["O", 0.4456, 0.8927, 0.3956], ["Dy", 0.568, 0.6943, 0.8069], ["Dy", 0.5362, 0.1517, 0.1093], ["Dy", 0.9124, 0.6272, 0.3681], ["O", 0.3965, 0.2566, 0.0227], ["O", 0.8964, 0.0832, 0.6419], ["O", 0.4543, 0.3763, 0.4987], ["O", 0.4467, 0.9872, 0.1476], ["Dy", 0.402, 0.924, 0.9608], ["O", 0.6676, 0.5208, 0.5958], ["Al", 0.9579, 0.2435, 0.3811], ["Dy", 0.058, 0.8493, 0.0991], ["N", 0.5068, 0.5247, 0.8965], ["O", 0.2342, 0.2838, 0.3088], ["O", 0.1454, 0.1899, 0.0546], ["N", 0.1072, 0.9904, 0.6343], ["Dy", 0.4556, 0.9001, 0.6062], ["Al", 0.0158, 0.4478, 0.191], ["O", 0.6823, 0.399, 0.0628], ["Dy", 0.6624, 0.1369, 0.4672], ["Al", 0.1547, 0.3932, 0.3876], ["Al", 0.7456, 0.3954, 0.4857], ["N", 0.424, 0.4704, 0.2222], ["O", 0.2573, 0.7746, 0.5981], ["Al", 0.8667, 0.6377, 0.0835], ["Dy", 0.761, 0.8864, 0.6067], ["O", 0.7927, 0.8811, 0.9514], ["Al", 0.3887, 0.518, 0.5339], ["N", 0.2798, 0.0999, 0.8331], ["O", 0.6025, 0.0222, 0.6538], ["Dy", 0.5668, 0.545, 0.082], ["Dy", 0.7785, 0.3205, 0.2081], ["N", 0.9841, 0.0905, 0.3812], ["N", 0.4158, 0.5745, 0.6841], ["O", 0.508, 0.7027, 0.1962], ["Dy", 0.6066, 0.814, 0.3214], ["Al", 0.7938, 0.3999, 0.9556], ["O", 0.6607, 0.4145, 0.3505], ["O", 0.721, 0.6711, 0.0605], ["Al", 0.3671, 0.2344, 0.863], ["O", 0.1059, 0.8996, 0.28], ["O", 0.9267, 0.8794, 0.5006], ["O", 0.297, 0.3706, 0.8202], ["Al", 0.4121, 0.6249, 0.2863], ["Al", 0.6224, 0.6406, 0.5143], ["Dy", 0.8441, 0.539, 0.6988], ["Al", 0.3631, 0.5113, 0.8296], ["Al", 0.165, 0.0764, 0.9421], ["Al", 0.1809, 0.6102, 0.4032], ["O", 0.7367, 0.1275, 0.8321], ["O", 0.9214, 0.8737, 0.7492], ["N", 0.5128, 0.1495, 0.3416], ["Dy", 0.2829, 0.3588, 0.1322], ["Al", 0.3165, 0.6955, 0.7165], ["O", 0.241, 0.6121, 0.833], ["N", 0.9813, 0.2917, 0.2194], ["Dy", 0.1194, 0.0935, 0.2385], ["N", 0.2344, 0.4918, 0.5017], ["N", 0.4919, 0.5951, 0.4285], ["O", 0.7351, 0.7047, 0.4236], ["O", 0.3424, 0.0353, 0.5669], ["Al", 0.0204, 0.2773, 0.0519], ["Dy", 0.8508, 0.25, 0.7499], ["O", 0.097, 0.4236, 0.052], ["O", 0.7187, 0.9618, 0.4308], ["O", 0.0523, 0.3227, 0.4805], ["Dy", 0.1546, 0.3794, 0.6509], ["O", 0.5549, 0.8074, 0.9651], ["O", 0.285, 0.6975, 0.3287], ["Dy", 0.0561, 0.5487, 0.888], ["Dy", 0.8273, 0.0752, 0.0028], ["O", 0.7093, 0.892, 0.1849], ["O", 0.5002, 0.23, 0.7754], ["O", 0.7421, 0.4029, 0.805], ["O", 0.7201, 0.1528, 0.141], ["N", 0.8866, 0.2726, 0.9677]]}, "run_times": ["r²SCAN and HSE06 on the channel's crystal in our DFT code (8 atoms): 8 s on 16 vCPUs (Intel Xeon).", "melt, quench and vibrations of the glass with PET-MAD, 6 runs (109 atoms): 1,668 to 1,944 s each on 4 vCPUs (AMD EPYC).", "r²SCAN relaxation of the glass in our DFT code, 6 runs (109 atoms): 128 to 731 s each on 16 vCPUs (AMD EPYC, Intel Xeon).", "levels of the glass in our DFT code, once with HSE06 and twice with dielectric-dependent PBE0, 6 runs (109 atoms): 187 to 543 s each on 16 vCPUs (AMD EPYC, Intel Xeon).", "melt and quench of the insulator on the channel with PET-MAD, 10 runs (283 atoms): 1,103 to 1,355 s each on 16 vCPUs (AMD EPYC).", "r²SCAN relaxation of the stack in our DFT code, 10 runs (379 atoms): 196 to 485 s each on 16 vCPUs (AMD EPYC, Intel Xeon)."]}